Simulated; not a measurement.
{"step": "cyclo[CH(SiI)CHCHCHCH]* → cyclo[CH(Si)CHCHCHCH]* + I*", "face": "PtSi(011)", "about": "Part of a network of reactions for the thermal atomic layer deposition of PtSi on itself. The slab was cut from the crystal at rev-vdW-DF2's lattice (a = 5.657, b = 3.626, c = 5.967 Å), and is 8.2 Å thick, with its lowest 50% of atoms held and Si outermost. In rev-vdW-DF2 it had the lowest surface energy of 37 endings of 9 low-index faces that aren't polar, each in its smallest cell, at chemical potentials midway between those of the film's equilibria with its two neighbouring solids. In rev-vdW-DF2's tests of this slab with Cl, CO and an adatom, a finer k-mesh than the energies' moved an energy of adsorption by up to 0.02 eV (1.4%), and more held layers by 0.11 eV (9.7%), where the percentages are of those energies' mean size.", "method": "Plane-wave PAW DFT in our DFT code. rev-vdW-DF2 made the structures and vibrations, from starts that learned potentials proposed, and r²SCAN+rVV10, optB88-vdW and RPBE are single points on those structures. optB88-vdW is close kin to rev-vdW-DF2, so their agreement shows little, and RPBE has no dispersion, so it binds large fragments too weakly. A star marks what is adsorbed. Each fragment is alone in its cell on a clean face, where a film that grows is crowded and rough. Energies are electronic, with no zero-point energy unless they say so. The slab is Pt48Si48, with its lowest 48 atoms held, in a cell of 1.58 nm² by 25 Å, with a dipole correction. Its k-mesh is 2×2 shifted for structures and 2×2 shifted for energies, which are extrapolated from a Gaussian smearing of 0.2 eV. Each energy had a search for lower electronic states. rev-vdW-DF2's also tested for a magnet, and the other methods have spin only where it found one. Wavenumbers are with the slab held still, so by the reduced mass the stretch of a bond to one of its atoms is too low, by up to about half where that atom is much the lighter. Reactants and products are each at their lowest found, and apart, from runs that aren't among those timed here. Atoms count as bonded within 1.22 times the sum of their covalent radii plus 0.1 Å, and hollows of different stacking aren't told apart.", "search": "The learned potential PET-MAD began 18 scans and 40 guesses with the bonds half made, and refined the lowest, which it also tried at 24 other places. Another learned potential climbed from 32 copies of the lowest tops. DFT tried 3 of the lowest paths, and a lower one may exist. Moves between sites and conformers are taken to be faster than the step. One calculator jumped between all these structures, which is the likely cause of any warning on its trajectory's energy.", "known_errors": ["Against 15 barriers of small molecules on Ru, Rh, Ir and NiAl, derived from measurements (three are those of functionals that match molecular beams, one of them RPBE), the mean absolute error was 0.41 eV (46% of the mean size) in rev-vdW-DF2, 0.50 (55%) in r²SCAN+rVV10, 0.35 (39%) in optB88-vdW and 0.16 (18%) in RPBE. On average rev-vdW-DF2 put the 7 from the gas 0.56 eV (77%) too low, the 5 splittings on the surface 0.29 eV (31%) too low and the 3 recombinations 0.28 eV (22%) too high. In rev-vdW-DF2, 29 differences between them of over 0.2 eV (0.87 on average) were 58% off, and 86% had the right sign. So rev-vdW-DF2 missed our pass mark (0.2 eV and 25%, with differences under 50% off and 85% right in sign). RPBE met it. Trends between faces are barely tested. No measured case had a halogen, a precursor or a large ligand, or was on Mo or a silicide.", "A random 162 steps were searched again on PET-MAD alone, about three times as hard and from another seed. In rev-vdW-DF2 its top was over 0.1 eV lower (about 14% of a typical barrier) in 24, and that much higher in 11. Only 10 of the lower ones were converged saddles that lead to the products, and those were at most 0.5 eV lower.", "As a test of the program alone, VASP made r²SCAN+rVV10 single points on the same structures for 1099 steps of smaller fragments without spin. Its barriers differed from our DFT code's by a mean 0.004 eV (0.6% of their mean size), and by at most 0.03."], "outcome": "The top is a saddle that was converged on DFT's forces, with a negative curvature along its mode. DFT relaxations from its two sides gave the structures before and after it. Those could stop at 0.05 eV/Å, so either may be a shelf and no true minimum.", "top_above_the_reactants_eV": {"r²SCAN+rVV10": 0.49, "optB88-vdW": 0.52, "RPBE": 0.46}, "reaction_energy_eV": {"rev-vdW-DF2": -0.21, "r²SCAN+rVV10": -0.25, "optB88-vdW": -0.11, "RPBE": -0.36, "range": "0.25 eV, 108% of their mean size (0.14 eV without RPBE)", "signs": "agree"}, "rates": {"about": "By transition-state theory, at kT/h over the highest in free energy of the top and the two sides, with no tunnelling, diffusion or count of equivalent paths. Where two fragments meet, a constant is per site, and is to be multiplied by both coverages. The adsorbate's atoms vibrate harmonically on a rigid slab, with imaginary modes and those under 50 cm⁻¹ raised to that, which understates the entropy of what is loosely bound.", "°C": [200, 300, 400], "forward": {"rev-vdW-DF2_zero_point_change_to_the_top_eV": -0.02, "rev-vdW-DF2_prefactor_over_the_top_at_300_°C_per_s": "2.9e+12", "log10_rate_constant_per_s": {"rev-vdW-DF2": [7.9, 8.7, 9.3], "r²SCAN+rVV10": [7.4, 8.3, 9.0], "optB88-vdW": [7.2, 8.1, 8.8], "RPBE": [7.8, 8.6, 9.2], "range": [0.7, 0.6, 0.5], "range_without_RPBE": [0.7, 0.6, 0.5]}}, "backward": {"rev-vdW-DF2_zero_point_change_to_the_top_eV": -0.01, "rev-vdW-DF2_prefactor_over_the_top_at_300_°C_per_s": "2.7e+12", "log10_rate_constant_per_s": {"rev-vdW-DF2": [5.5, 6.7, 7.6], "r²SCAN+rVV10": [4.6, 6.0, 7.0], "optB88-vdW": [5.9, 7.0, 7.9], "RPBE": [3.8, 5.3, 6.4], "range": [2.1, 1.7, 1.5], "range_without_RPBE": [1.3, 1.0, 0.9]}}}, "in_rev-vdW-DF2": {"apart": {"cyclo[CH(SiI)CHCHCHCH]*": "Si to 1 Pt and 1 Si; C to 1 Si (×2)", "I*": "I to 1 Si", "cyclo[CH(Si)CHCHCHCH]*": "Si to 3 Pt and 2 Si; C to 1 Si (×2)"}, "along_the_path": {"before": {"eV_against_the_top_on_the_structures_mesh": -0.02, "parting_I1–Si2_Å": 2.6, "bonded": "Si to 2 Pt and 1 Si; C to 1 Si (×2)"}, "top": {"eV_against_the_top_on_the_structures_mesh": 0.0, "parting_I1–Si2_Å": 2.8, "bonded": "I to 1 Si; Si to 2 Pt and 1 Si; C to 1 Si (×2)"}, "after": {"eV_against_the_top_on_the_structures_mesh": -0.37, "parting_I1–Si2_Å": 4.66, "bonded": "I to 1 Si; Si to 2 Pt and 2 Si; C to 1 Si (×2)"}}, "at_the_top": {"bonds_to_the_slab_Å": {"I1–Si(s)": [2.9], "Si2–Si(s)": [2.48], "Si2–Pt(s)": [2.52, 2.61], "C5–Si(s)": [1.97], "C11–Si(s)": [1.98]}, "own_bonds_Å": {"I1–Si2": 2.8, "Si2–C3": 1.98, "C3–C5": 1.57, "C5–C7": 1.5, "C7–C9": 1.35, "C3–C11": 1.57, "C9–C11": 1.5}, "bader_charge_e": -0.86, "bader_charges_e": {"I1": -0.35, "Si2": 1.06, "C3": -0.55, "C5": -0.57, "C7": -0.05, "C9": -0.04, "C11": -0.55}, "work_function_eV": {"clean": 5.07, "with_it": 4.61}, "d_band_centre_of_the_bonded_atoms_when_clean_eV": -3.4, "largest_move_of_a_slab_atom_Å": 0.21, "wavenumbers_cm-1": "14 35 72 115 132 163 207 230 282 341 363 425 600 642 714 740 746 836 902 914 961 971 1030 1038 1091 1094 1140 1210 1213 1303 1555 2880 2965 2985 3089 3110", "structure_Å": "I1 0.00 0.00 2.47; Si2 0.33 -2.28 0.89; C3 1.84 -2.93 2.01; H4 1.51 -2.79 3.06; C5 3.15 -2.09 1.84; H6 3.09 -1.10 2.32; C7 4.18 -3.01 2.42; H8 5.19 -2.69 2.68; C9 3.73 -4.29 2.46; H10 4.33 -5.15 2.77; C11 2.35 -4.42 1.89; H12 1.70 -5.13 2.42; Si(s) -0.92 1.09 -0.06; Pt(s) -0.13 -1.00 -1.23; Pt(s) 1.80 -3.04 -1.13; Si(s) -2.02 -2.31 0.09; Si(s) 3.76 -1.86 -0.03; Si(s) 2.55 -5.05 0.03"}}, "doubts": ["Some of these results are doubtful; see the notes after them."], "notes_on_the_results": {"doubts": ["On a rigid slab the saddle has no imaginary mode, so its lowest one is left out of the rates."]}, "run_times": ["a search for a fragment's poses with the learned potential PET-MAD (108 atoms): 1,173 s on 16 vCPUs (Intel Xeon).", "a search for a step's saddles with the learned potential PET-MAD (108 atoms): 1,789 s on 16 vCPUs (Intel Xeon).", "rev-vdW-DF2 search for a saddle and its ends in our DFT code, with the learned potential PET-MAD choosing the steps (108 atoms): 1,752 s on 16 vCPUs (AMD EPYC).", "rev-vdW-DF2 relaxation of a slab in our DFT code (96 atoms): 43 s on 16 vCPUs (AMD EPYC).", "rev-vdW-DF2 single point on a slab in our DFT code, with a search for lower electronic states, 3 runs (96 to 108 atoms): 25 to 1,021 s each on 16 vCPUs (AMD EPYC, Intel Xeon).", "r²SCAN+rVV10 single point on a slab in our DFT code, with a search for lower electronic states, 2 runs (96 to 108 atoms): 137 to 171 s each on 16 vCPUs (AMD EPYC).", "optB88-vdW single point on a slab in our DFT code, with a search for lower electronic states, 2 runs (96 to 108 atoms): 42 to 47 s each on 16 vCPUs (AMD EPYC).", "RPBE single point on a slab in our DFT code, with a search for lower electronic states, 2 runs (96 to 108 atoms): 25 to 38 s each on 16 vCPUs (AMD EPYC).", "searches for saddles and their ends with a learned potential, and not DFT (108 atoms): 22 s on one shared H100.", "rev-vdW-DF2 force constants of an adsorbate by finite differences in our DFT code, 2 runs (108 atoms): 924 to 3,169 s each on 16 vCPUs (AMD EPYC, Intel Xeon)."]}